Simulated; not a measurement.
{"material": "Mo₀.₅W₀.₅Te₂ on PtSTe", "family": "stacked monolayers of transition-metal dichalcogenides", "design": {"first": "PtSTe", "second": "Mo0.5W0.5Te2"}, "what": "The band offsets of one monolayer on another. The barrier for an electron is the second sheet's conduction edge less the first's, and for a hole the first's valence edge less the second's. Where a sheet's two faces are of different elements, the one named last faces the other sheet. A polar sheet's free structure may be given either way up. No sheet's stability was tested. Structures are Cartesian, in Å.", "method": "Each free sheet is relaxed in r²SCAN+rVV10 within its structure type, after a rough relaxation in PBEsol. Its band edges against the vacuum are HSE06's, with r²SCAN's shift by spin–orbit coupling. A slightly strained common cell, relaxed in r²SCAN+rVV10, adds the dipole that joining makes. It stands for a twisted or incommensurate stack, on which the spacing and binding depend. The sheets' mixing of states and screening of each other are left out, as are excitons, and an alloy is one ordered cell. All is in VASP, without spin polarisation.", "check_against_measurements": {"summary": "Five measured barriers for electrons, all between dichalcogenides of Mo, W or Pt, were missed by 0.07 eV on average, and the difference between two that share a sheet by 0.13 eV, against 0.29 for predicting no change. Three are differences of excitons' energies that neglect their binding, so are probably too small (Baranowski 2017, Catanzaro 2023, Zhao 2024), one is converted from a valence offset (Li 2021, with Goryca 2019's gaps), and the only one from tunnelling spectra was missed by 0.26 eV (Zhang 2025). No polar sheet, no sheet of Zr, Hf or Pd, and no gap or binding energy was checked.", "properties": {"barrier for electrons": {"bar": "missed, with only five measured junctions and four independent changes, where it asks for six of each (their error in a change was 0.13 eV, against 0.29 for predicting none)", "least_change_taken_as_resolved": "0.3 eV"}}, "failed": {"barrier for holes": "an error in a change of 1.12 eV, against a bar of 0.35 and 1.07 for predicting no change, mostly through three doubtful measurements among nine"}}, "warnings": ["The telluride alloy is in its prismatic form. Grown crystals with over about 8% of W are distorted semimetals instead (Rhodes et al., arXiv:1610.02480)."], "caution": "Some of these results are doubtful; see the notes after them.", "first": {"name": "PtSTe", "formula": "PtTeS", "structure_type": "octahedra, like CdI₂", "edges_against_the_facing_vacuum_eV": {"r2SCAN": {"valence": -4.989, "conduction": -3.911}, "HSE06": {"valence": -5.158, "conduction": -3.717}, "HSE06_with_spin_orbit_shift": {"valence": -4.976, "conduction": -3.746}}, "edges_in_this_cell's_zone": ["Γ", "K"], "gap_eV": 1.23, "least_direct_gap_eV": 1.786, "vacuum_rise_from_far_to_facing_side_eV": -1.621, "before_relaxing": {"symbols": ["S", "Pt", "Te"], "cell": [[3.4463, 0.0, 0.0], [-1.72315, 2.984583, 0.0], [0.0, 0.0, 17.243592]], "positions": [[-0.0, 1.989722, 7.0], [0.0, 0.0, 8.359818], [1.72315, 0.994861, 10.243592]]}, "relaxed": {"symbols": ["S", "Pt", "Te"], "cell": [[3.755893, 0.0, 0.0], [-1.877947, 3.252699, 0.0], [0.0, 0.0, 16.6527]], "positions": [[-0.0, 2.168466, 7.0], [-0.0, 0.0, 8.208981], [1.877947, 1.084233, 9.6527]]}}, "second": {"name": "Mo0.5W0.5Te2", "formula": "MoWTe4", "structure_type": "trigonal prisms, with the metals ordered in a 2×2 cell", "edges_against_the_facing_vacuum_eV": {"r2SCAN": {"valence": -4.936, "conduction": -3.776}, "HSE06": {"valence": -5.115, "conduction": -3.632}, "HSE06_with_spin_orbit_shift": {"valence": -4.917, "conduction": -3.631}}, "edges_in_this_cell's_zone": ["K", "K"], "gap_eV": 1.286, "least_direct_gap_eV": 1.286, "vacuum_rise_from_far_to_facing_side_eV": 0.0, "before_relaxing": {"symbols": ["Te", "Mo", "Te", "Te", "Mo", "Te", "Te", "W", "Te", "Te", "W", "Te"], "cell": [[7.1788, 0.0, 0.0], [-3.5894, 6.217023, 0.0], [0.0, 0.0, 17.58497]], "positions": [[0.0, 2.072341, 7.0], [0.0, 0.0, 8.792485], [0.0, 2.072341, 10.58497], [-1.7947, 5.180853, 7.0], [-1.7947, 3.108512, 8.792485], [-1.7947, 5.180853, 10.58497], [3.5894, 2.072341, 7.0], [3.5894, 0.0, 8.792485], [3.5894, 2.072341, 10.58497], [1.7947, 5.180853, 7.0], [1.7947, 3.108512, 8.792485], [1.7947, 5.180853, 10.58497]]}, "relaxed": {"symbols": ["Te", "Mo", "Te", "Te", "Mo", "Te", "Te", "W", "Te", "Te", "W", "Te"], "cell": [[7.086138, -5.8e-05, 0.0], [-3.543119, 6.136863, 0.0], [0.0, 0.0, 17.595592]], "positions": [[-0.000896, 2.045103, 7.0], [0.002971, 0.001715, 8.797796], [-0.000896, 2.045103, 10.595592], [-1.772456, 5.113535, 7.0], [-1.768588, 3.070147, 8.797796], [-1.772456, 5.113535, 10.595592], [3.544124, 2.046201, 7.002349], [-0.003405, 6.134897, 8.797796], [3.544124, 2.046201, 10.593243], [1.772564, 5.114632, 7.002349], [1.768154, 3.066465, 8.797796], [1.772564, 5.114632, 10.593243]]}}, "alignment": "type I, with both carriers lowest in PtSTe", "barriers_from_first_into_second_eV": {"electron": 0.055, "hole": 0.001}, "stack": {"principal_strains": [[0.0235, 0.0235], [-0.022, -0.022]], "spacing_A": 3.895, "rigid_binding_meV_per_A2": 15.84, "rise_of_second_sheet_by_the_dipole_eV": -0.061, "before_relaxing": {"symbols": ["S", "Pt", "Te", "S", "Pt", "Te", "S", "Pt", "Te", "S", "Pt", "Te", "S", "Pt", "Te", "S", "Pt", "Te", "S", "Pt", "Te", "S", "Pt", "Te", "S", "Pt", "Te", "S", "Pt", "Te", "S", "Pt", "Te", "S", "Pt", "Te", "S", "Pt", "Te", "Te", "Mo", "Te", "Te", "Mo", "Te", "Te", "W", "Te", "Te", "W", "Te", "Te", "Mo", "Te", "Te", "Mo", "Te", "Te", "W", "Te", "Te", "W", "Te", "Te", "Mo", "Te", "Te", "Mo", "Te", "Te", "W", "Te", "Te", "W", "Te", "Te", "Mo", "Te", "Te", "Mo", "Te", "Te", "W", "Te", "Te", "W", "Te"], "cell": [[13.860856, 0.0, 0.0], [-6.930429, 12.003734, 0.0], [0.0, 0.0, 23.830292]], "positions": [[-1.599331, 9.54143, 7.0], [-3.19866, 11.08037, 8.208981], [-3.73177, 8.925853, 9.6527], [2.132439, 8.618065, 7.0], [0.533109, 10.157006, 8.208981], [-1e-06, 8.002489, 9.6527], [5.864208, 7.694701, 7.0], [4.264878, 9.233642, 8.208981], [3.731768, 7.079125, 9.6527], [9.595977, 6.771337, 7.0], [7.996647, 8.310278, 8.208981], [7.463537, 6.155761, 9.6527], [-0.533111, 5.847973, 7.0], [-2.13244, 7.386913, 8.208981], [-2.66555, 5.232396, 9.6527], [3.198659, 4.924609, 7.0], [1.599329, 6.463549, 8.208981], [1.066219, 4.309032, 9.6527], [6.930428, 4.001244, 7.0], [5.331098, 5.540185, 8.208981], [4.797988, 3.385668, 9.6527], [10.662197, 3.07788, 7.0], [9.062867, 4.616821, 8.208981], [8.529757, 2.462304, 9.6527], [0.533109, 2.154516, 7.0], [-1.06622, 3.693457, 8.208981], [12.261526, 1.53894, 9.6527], [4.264879, 1.231152, 7.0], [2.665549, 2.770093, 8.208981], [2.132439, 0.615576, 9.6527], [7.996648, 0.307788, 7.0], [6.397318, 1.846728, 8.208981], [-1.066221, 11.695946, 9.6527], [4.797988, 11.388158, 7.0], [10.129087, 0.923364, 8.208981], [2.665548, 10.772582, 9.6527], [-5.3311, 10.464794, 7.0], [0.0, 0.0, 8.208981], [6.397317, 9.849217, 9.6527], [-1.422608, 5.172549, 16.830292], [10.705642, 6.168512, 15.032496], [-1.422608, 5.172549, 13.2347], [2.042607, 5.172549, 16.830292], [0.309999, 6.168511, 15.032496], [2.042607, 5.172549, 13.2347], [10.705642, 2.169412, 16.827943], [2.042607, 3.174722, 15.032496], [10.705642, 2.169412, 13.237049], [0.31, 2.169413, 16.827943], [-1.422607, 3.174723, 15.032496], [0.31, 2.169413, 13.237049], [5.50782, 5.172549, 16.830292], [3.775213, 6.168512, 15.032496], [5.50782, 5.172549, 13.2347], [8.973035, 5.172549, 16.830292], [7.240428, 6.168511, 15.032496], [8.973035, 5.172549, 13.2347], [3.775214, 2.169412, 16.827943], [8.973035, 3.174722, 15.032496], [3.775214, 2.169412, 13.237049], [7.240428, 2.169413, 16.827943], [5.507821, 3.174723, 15.032496], [7.240428, 2.169413, 13.237049], [-4.887823, 11.174416, 16.830292], [7.240427, 12.170379, 15.032496], [-4.887823, 11.174416, 13.2347], [-1.422608, 11.174417, 16.830292], [-3.155215, 12.170378, 15.032496], [-1.422608, 11.174417, 13.2347], [7.240428, 8.171279, 16.827943], [-1.422608, 9.17659, 15.032496], [7.240428, 8.171279, 13.237049], [-3.155215, 8.17128, 16.827943], [-4.887822, 9.17659, 15.032496], [-3.155215, 8.17128, 13.237049], [2.042606, 11.174416, 16.830292], [0.309999, 12.170379, 15.032496], [2.042606, 11.174416, 13.2347], [5.50782, 11.174417, 16.830292], [3.775213, 12.170378, 15.032496], [5.50782, 11.174417, 13.2347], [0.309999, 8.171279, 16.827943], [5.50782, 9.17659, 15.032496], [0.309999, 8.171279, 13.237049], [3.775213, 8.17128, 16.827943], [2.042606, 9.17659, 15.032496], [3.775213, 8.17128, 13.237049]]}, "relaxed": {"symbols": ["S", "Pt", "Te", "S", "Pt", "Te", "S", "Pt", "Te", "S", "Pt", "Te", "S", "Pt", "Te", "S", "Pt", "Te", "S", "Pt", "Te", "S", "Pt", "Te", "S", "Pt", "Te", "S", "Pt", "Te", "S", "Pt", "Te", "S", "Pt", "Te", "S", "Pt", "Te", "Te", "Mo", "Te", "Te", "Mo", "Te", "Te", "W", "Te", "Te", "W", "Te", "Te", "Mo", "Te", "Te", "Mo", "Te", "Te", "W", "Te", "Te", "W", "Te", "Te", "Mo", "Te", "Te", "Mo", "Te", "Te", "W", "Te", "Te", "W", "Te", "Te", "Mo", "Te", "Te", "Mo", "Te", "Te", "W", "Te", "Te", "W", "Te"], "cell": [[13.860856, 0.0, 0.0], [-6.930429, 12.003734, 0.0], [0.0, 0.0, 24.117583]], "positions": [[-1.599566, 9.541428, 7.000147], [-3.199775, 11.081142, 8.173275], [-3.736663, 8.929416, 9.558989], [2.132673, 8.616253, 7.000149], [0.534774, 10.15737, 8.170617], [-0.003481, 8.000964, 9.5524], [5.865561, 7.693087, 7.000873], [4.265788, 9.231911, 8.173018], [3.732553, 7.0724, 9.560575], [9.593598, 6.77079, 7.000984], [7.994214, 8.309179, 8.173741], [7.462267, 6.155124, 9.566996], [-0.534995, 5.848204, 7.000763], [-2.135605, 7.387723, 8.171857], [-2.672255, 5.234105, 9.561921], [3.199384, 4.924662, 7.001735], [1.599352, 6.460512, 8.172885], [1.06372, 4.306884, 9.562603], [6.930133, 4.002917, 7.0], [5.333278, 5.539885, 8.17342], [4.801528, 3.388414, 9.565504], [10.660507, 3.077517, 7.001894], [9.061867, 4.616701, 8.173714], [8.531919, 2.464991, 9.563645], [0.532461, 2.15429, 7.001865], [-1.066818, 3.693599, 8.176147], [12.261781, 1.538389, 9.564406], [4.265328, 1.233781, 7.001779], [2.666911, 2.769873, 8.176053], [2.133582, 0.618496, 9.563221], [7.997918, 0.309129, 7.001631], [6.397432, 1.849795, 8.172733], [-1.062063, 11.701043, 9.554372], [4.799822, 11.387077, 7.001151], [10.129975, 0.925156, 8.174702], [2.67034, 10.769055, 9.556112], [-5.331314, 10.465338, 7.000975], [-0.000456, -0.00031, 8.177353], [6.397664, 9.845789, 9.564363], [-1.422315, 5.172966, 17.114881], [-3.154114, 6.164598, 15.285292], [-1.417388, 5.174673, 13.45583], [2.044353, 5.174139, 17.114612], [0.312222, 6.167507, 15.288715], [2.04638, 5.17984, 13.454847], [10.705598, 2.168137, 17.110619], [2.042845, 3.175932, 15.282315], [10.702274, 2.167559, 13.454517], [0.310607, 2.167253, 17.110157], [-1.422153, 3.173719, 15.282584], [0.311046, 2.167748, 13.453301], [5.508614, 5.174941, 17.112676], [3.777079, 6.170663, 15.284179], [5.507602, 5.176929, 13.447207], [8.972418, 5.173722, 17.112844], [7.241068, 6.167719, 15.280923], [8.97403, 5.172178, 13.448269], [3.774963, 2.168159, 17.110927], [8.971121, 3.174224, 15.282013], [3.773349, 2.165756, 13.454746], [7.239557, 2.169064, 17.111433], [5.505465, 3.17629, 15.282003], [7.234066, 2.165494, 13.456058], [-4.888788, 11.175685, 17.114129], [0.310011, 0.166288, 15.28256], [-4.887123, 11.171377, 13.453754], [-1.423988, 11.17685, 17.117583], [3.772671, 0.165903, 15.286668], [-1.42589, 11.171494, 13.465002], [7.241092, 8.16838, 17.11026], [-1.422483, 9.175124, 15.291566], [7.242696, 8.168318, 13.451965], [-3.156043, 8.16737, 17.113327], [-4.886528, 9.174355, 15.284021], [-3.150104, 8.163329, 13.462285], [2.042911, 11.178222, 17.117204], [7.237107, 0.167262, 15.289764], [2.036202, 11.179407, 13.463452], [5.508527, 11.176991, 17.113874], [10.704953, 0.167664, 15.285485], [5.505618, 11.178522, 13.45244], [0.311108, 8.168617, 17.115544], [5.510688, 9.178803, 15.283531], [0.313445, 8.171308, 13.470992], [3.77764, 8.169659, 17.112485], [2.044387, 9.17982, 15.29097], [3.775652, 8.176038, 13.459916]]}}, "notes_on_the_results": {"warnings": ["One barrier is too near zero for this method to settle the type of alignment."]}, "run_times": ["r²SCAN+rVV10 relaxation of a free sheet in VASP, on 8×8 k-points (3 atoms): 341 s on 16 vCPUs (Intel Xeon).", "r²SCAN and HSE06 bands of a free sheet in VASP, on 12×12 k-points (3 atoms): 122 s on 16 vCPUs (AMD EPYC).", "r²SCAN bands of a free sheet with spin–orbit coupling in VASP, on 24×24 k-points (3 atoms): 206 s on 16 vCPUs (Intel Xeon).", "r²SCAN+rVV10 relaxation of a free sheet in VASP, on 5×5 k-points (12 atoms): 1,898 s on 16 vCPUs (Intel Xeon).", "r²SCAN and HSE06 bands of a free sheet in VASP, on 6×6 k-points (12 atoms): 557 s on 60 vCPUs (Intel Xeon).", "r²SCAN bands of a free sheet with spin–orbit coupling in VASP, on 6×6 k-points (12 atoms): 683 s on 60 vCPUs (Intel Xeon).", "r²SCAN+rVV10 search for the stack's spacing in VASP, on 2×2 k-points (87 atoms): 3,849 s on 60 vCPUs (AMD EPYC).", "r²SCAN+rVV10 relaxation of the stack in VASP, on 2×2 k-points (87 atoms): 2,918 s on 60 vCPUs (AMD EPYC).", "r²SCAN+rVV10 energy and dipole of the stack in VASP, on 2×2 k-points (87 atoms): 2,322 s on 60 vCPUs (AMD EPYC).", "r²SCAN+rVV10 energy and dipole of the stack's lower sheet in VASP, on 2×2 k-points (39 atoms): 420 s on 60 vCPUs (AMD EPYC).", "r²SCAN+rVV10 energy and dipole of the stack's upper sheet in VASP, on 2×2 k-points (48 atoms): 1,170 s on 60 vCPUs (AMD EPYC)."]}